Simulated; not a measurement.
{"step": "BH3* + Cl* → BH2* + HCl*", "face": "Rh(100)", "about": "Part of a network of reactions for the thermal atomic layer deposition of Rh on itself. The slab was cut from the crystal at rev-vdW-DF2's lattice (a = 3.811 Å), and is 7.6 Å thick, with its lowest 60% of atoms held. In rev-vdW-DF2 its surface energy is 14% above that of the lowest face that was tried, (111). In rev-vdW-DF2's tests of this slab with Cl, CO and an adatom, a finer k-mesh than the energies' moved an energy of adsorption by up to 0.01 eV (0.6%), a wider cell (where the site was the same) by 0.007 eV (0.4%), and more held layers by 0.02 eV (1.1%), where the percentages are of those energies' mean size.", "method": "Plane-wave PAW DFT in our DFT code. rev-vdW-DF2 made the structures and vibrations, from starts that learned potentials proposed, and r²SCAN+rVV10, optB88-vdW and RPBE are single points on those structures. optB88-vdW is close kin to rev-vdW-DF2, so their agreement shows little, and RPBE has no dispersion, so it binds large fragments too weakly. A star marks what is adsorbed. Each fragment is alone in its cell on a clean face, where a film that grows is crowded and rough. Energies are electronic, with no zero-point energy unless they say so. The slab is Rh80, with its lowest 48 atoms held, in a cell of 1.16 nm² by 22.5 Å, with a dipole correction. Its k-mesh is 2×2 shifted for structures and 3×3 for energies, which are extrapolated from a Gaussian smearing of 0.2 eV. Each energy had a search for lower electronic states. rev-vdW-DF2's also tested for a magnet, and the other methods have spin only where it found one. Reactants and products are each at their lowest found, and apart, from runs that aren't among those timed here.", "search": "The learned potential PET-MAD began 36 scans and 80 guesses with the bonds half made, and refined the lowest.", "known_errors": ["Against 9 binding energies of H, O and small molecules on Ru, Rh and Ir, derived from measurements, the mean absolute error was 0.33 eV (29% of the mean size) in rev-vdW-DF2, 0.49 (43%) in r²SCAN+rVV10, 0.33 (29%) in optB88-vdW and 0.29 (25%) in RPBE. In rev-vdW-DF2, all of them were too strong. RPBE's error is mostly that of NH₃ and two alkanes, which it binds too weakly or not at all. In rev-vdW-DF2, 7 differences between them of over 0.2 eV (0.61 on average) were 25% off, and 100% had the right sign. So rev-vdW-DF2 missed our pass mark (0.2 eV and 25%, with differences under 50% off and 85% right in sign). Trends between faces are barely tested. No measured case had a halogen, a precursor or a large ligand, or was on Mo or a compound.", "A random 162 steps were searched again on PET-MAD alone, about three times as hard and from another seed. In rev-vdW-DF2 its top was over 0.1 eV lower (about 14% of a typical barrier) in 24, and that much higher in 11. Only 10 of the lower ones were converged saddles that lead to the products, and those were at most 0.5 eV lower.", "As a test of the program alone, VASP made r²SCAN+rVV10 single points on the same structures for 1099 steps of smaller fragments without spin. Its barriers differed from our DFT code's by a mean 0.004 eV (0.6% of their mean size), and by at most 0.03."], "outcome": "Its barrier is unknown, which doesn't show that the step is slow. The search with the potential found no path from these reactants to these products.", "notes": ["HCl* has no energy, as it relaxed to Cl* + H*."], "run_times": ["a search for a fragment's poses with the learned potential PET-MAD (84 atoms): 246 s on 16 vCPUs (AMD EPYC).", "a search for a step's saddles with the learned potential PET-MAD (85 atoms): 1,364 s on 16 vCPUs (AMD EPYC)."]}